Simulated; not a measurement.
{"series": "Permittivity and gap: perovskite ASnO₃, as a (110) film at 0% biaxial strain", "what_changes": "A", "about": "These values are gathered from the members' own records, and the series may have further members that aren't given here. A pair of members is compared in the methods that have both. The methods disagree on it if two put it in opposite orders, each by more than any stated margin, and it's otherwise too close to tell if one is within that margin. Signs are counted likewise. A percentage is null where the mean size is within the margin. Agreement between methods doesn't show that they're right.", "quantities": [{"quantity": "1000 over the static permittivity normal to the film", "methods_and_checks": ["DFT in VASP at 0 K, in small ordered cells, from structures that the learned potential PET-MAD proposed. Each functional has its own relaxations. A ferroelectric cell's permittivity is that of one frozen domain. So a dopant or strain that makes it more polar can lower it here, and yet raise it at room temperature, by bringing the Curie point nearer. No such permittivity has a check against measurements. Of the checks against measurements that bear on such cells, r²SCAN+rVV10 passed 2 and missed 1, as the members' records say."], "members": [{"member": "Ba", "note": "Its own record lists a doubt.", "r²SCAN+rVV10": 54.8, "PBEsol": 45.9, "LDA": 49.0}, {"member": "Sr", "note": "Its own record lists a doubt.", "r²SCAN+rVV10": 62.2, "PBEsol": 57.3, "LDA": 61.2}], "agreement": {"margin": 0.6, "all methods": {"on_each_member's_sign": {"agree": 2, "disagree": 0}, "on_each_pair's_order": {"agree": 1, "disagree": 0}}, "PBEsol against r²SCAN+rVV10": {"on_each_member's_sign": {"agree": 2, "disagree": 0}, "on_each_pair's_order": {"agree": 1, "disagree": 0}, "mean_difference": -6.9, "mean_absolute_difference_as_percent_of_the_mean_size": 11.8, "mean_absolute_difference_in_changes_between_members_as_percent_of_their_mean_size": 54.1}, "LDA against r²SCAN+rVV10": {"on_each_member's_sign": {"agree": 2, "disagree": 0}, "on_each_pair's_order": {"agree": 1, "disagree": 0}, "mean_difference": -3.4, "mean_absolute_difference_as_percent_of_the_mean_size": 5.8, "mean_absolute_difference_in_changes_between_members_as_percent_of_their_mean_size": 64.9}}}, {"quantity": "1000 over the mean static permittivity", "methods_and_checks": ["DFT in VASP at 0 K, in small ordered cells, from structures that the learned potential PET-MAD proposed. Each functional has its own relaxations. A ferroelectric cell's permittivity is that of one frozen domain. So a dopant or strain that makes it more polar can lower it here, and yet raise it at room temperature, by bringing the Curie point nearer. No such permittivity has a check against measurements. Of the checks against measurements that bear on such cells, r²SCAN+rVV10 passed 2 and missed 1, as the members' records say."], "members": [{"member": "Ba", "note": "Its own record lists a doubt.", "r²SCAN+rVV10": 54.5, "PBEsol": 46.6, "LDA": 49.1}, {"member": "Sr", "note": "Its own record lists a doubt.", "r²SCAN+rVV10": 62.4, "PBEsol": 58.2, "LDA": 62.1}], "agreement": {"margin": 0.6, "all methods": {"on_each_member's_sign": {"agree": 2, "disagree": 0}, "on_each_pair's_order": {"agree": 1, "disagree": 0}}, "PBEsol against r²SCAN+rVV10": {"on_each_member's_sign": {"agree": 2, "disagree": 0}, "on_each_pair's_order": {"agree": 1, "disagree": 0}, "mean_difference": -6.05, "mean_absolute_difference_as_percent_of_the_mean_size": 10.4, "mean_absolute_difference_in_changes_between_members_as_percent_of_their_mean_size": 46.8}, "LDA against r²SCAN+rVV10": {"on_each_member's_sign": {"agree": 2, "disagree": 0}, "on_each_pair's_order": {"agree": 1, "disagree": 0}, "mean_difference": -2.85, "mean_absolute_difference_as_percent_of_the_mean_size": 4.9, "mean_absolute_difference_in_changes_between_members_as_percent_of_their_mean_size": 64.6}}}, {"quantity": "the permittivity between fields of ±1 MV/cm normal to the film", "methods_and_checks": ["DFT in VASP at 0 K, in small ordered cells, from structures that the learned potential PET-MAD proposed. Each functional has its own relaxations. For such cells it has no check against measurements."], "members": [{"member": "Ba", "note": "Its own record lists a doubt.", "r²SCAN+rVV10": 18.2, "PBEsol": 21.8, "LDA": 20.5}, {"member": "Sr", "note": "Its own record lists a doubt.", "r²SCAN+rVV10": 16.2, "PBEsol": 17.4, "LDA": 16.3}], "agreement": {"margin": 0.5, "all methods": {"on_each_member's_sign": {"agree": 2, "disagree": 0}, "on_each_pair's_order": {"agree": 1, "disagree": 0}}, "PBEsol against r²SCAN+rVV10": {"on_each_member's_sign": {"agree": 2, "disagree": 0}, "on_each_pair's_order": {"agree": 1, "disagree": 0}, "mean_difference": 2.4, "mean_absolute_difference_as_percent_of_the_mean_size": 14.0, "mean_absolute_difference_in_changes_between_members_as_percent_of_their_mean_size": 120.0}, "LDA against r²SCAN+rVV10": {"on_each_member's_sign": {"agree": 2, "disagree": 0}, "on_each_pair's_order": {"agree": 1, "disagree": 0}, "mean_difference": 1.2, "mean_absolute_difference_as_percent_of_the_mean_size": 7.0, "mean_absolute_difference_in_changes_between_members_as_percent_of_their_mean_size": 110.0}}}, {"quantity": "the gap, in eV", "methods_and_checks": ["DFT in VASP at 0 K, in small ordered cells, from structures that the learned potential PET-MAD proposed. Each functional has its own relaxations, but for the hybrids and any G₀W₀, which are on the r²SCAN+rVV10 structures. Of the checks against measurements that bear on such cells, HSE06 passed 1 and missed none, as the members' records say."], "members": [{"member": "Ba", "note": "Its own record lists a doubt.", "r²SCAN+rVV10": 1.62, "PBEsol": 0.96, "LDA": 1.22, "HSE06": 2.63, "dielectric-dependent hybrid": 2.9}, {"member": "Sr", "note": "Its own record lists a doubt.", "r²SCAN+rVV10": 2.67, "PBEsol": 2.01, "LDA": 2.27, "HSE06": 3.63, "dielectric-dependent hybrid": 4.14}], "agreement": {"margin": 0.02, "all methods": {"on_each_member's_sign": {"agree": 2, "disagree": 0}, "on_each_pair's_order": {"agree": 1, "disagree": 0}}, "PBEsol against r²SCAN+rVV10": {"on_each_member's_sign": {"agree": 2, "disagree": 0}, "on_each_pair's_order": {"agree": 1, "disagree": 0}, "mean_difference": -0.66, "mean_absolute_difference_as_percent_of_the_mean_size": 30.8, "mean_absolute_difference_in_changes_between_members_as_percent_of_their_mean_size": 0.0}, "LDA against r²SCAN+rVV10": {"on_each_member's_sign": {"agree": 2, "disagree": 0}, "on_each_pair's_order": {"agree": 1, "disagree": 0}, "mean_difference": -0.4, "mean_absolute_difference_as_percent_of_the_mean_size": 18.6, "mean_absolute_difference_in_changes_between_members_as_percent_of_their_mean_size": 0.0}, "HSE06 against r²SCAN+rVV10": {"on_each_member's_sign": {"agree": 2, "disagree": 0}, "on_each_pair's_order": {"agree": 1, "disagree": 0}, "mean_difference": 0.985, "mean_absolute_difference_as_percent_of_the_mean_size": 45.9, "mean_absolute_difference_in_changes_between_members_as_percent_of_their_mean_size": 4.8}, "dielectric-dependent hybrid against r²SCAN+rVV10": {"on_each_member's_sign": {"agree": 2, "disagree": 0}, "on_each_pair's_order": {"agree": 1, "disagree": 0}, "mean_difference": 1.37, "mean_absolute_difference_as_percent_of_the_mean_size": 64.1, "mean_absolute_difference_in_changes_between_members_as_percent_of_their_mean_size": 18.1}}}]}